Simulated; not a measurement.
{"formula": "SrZn", "space_group": "P6_3/mmc", "property": "plasma frequency and Fermi velocity", "method": {"name": "r²SCAN+rVV10", "program": "The DFT code and BoltzTraP2 26.3.1", "known_error": "In our tests on 28 metals, its plasma frequencies missed the measured ones by 13% in the median and were mostly too high, most of all in the magnets Fe and FeSn, at 1.7 and 2.6 times the measured."}, "notes": ["BoltzTraP2 interpolated the bands from 1127 irreducible k-points. The sums over the Fermi surface are at 300 K, without spin–orbit coupling. The plasma frequency is Drude's, unscreened. All electrons are taken to have one mean free path λ, which isn't calculated. Correlations that make electrons heavier are left out.", "These are the figures of the magnetic order that is given, and can change much with that order."], "caution": "The crystal's structure or ground state is in some doubt; see the notes after the results.", "structure": {"cell": {"a": 4.465, "c": 15.744}, "sites": [["Sr", "4f", "1/3", "2/3", 0.6199], ["Zn", "2b", 0, 0, 0.25], ["Zn", "2c", "1/3", "2/3", 0.25]], "relaxed_in": "r²SCAN+rVV10", "starting_structure": "a calculated one from the Alexandria database"}, "values": {"plasma_frequency_eV": 3.44, "rms_fermi_velocity_1e5_m_per_s": 4.68, "resistivity_times_mean_free_path_1e-16_ohm_m2": 22.9, "lowest_plasma_frequency_eV": 3.18, "highest_plasma_frequency_eV": 3.91, "resistivity_times_mean_free_path_along_best_axis_1e-16_ohm_m2": 17.5, "resistivity_times_mean_free_path_along_worst_axis_1e-16_ohm_m2": 27.2, "spin_polarisation_of_current_percent": 17}, "ground_state": {"method": "r²SCAN+rVV10", "program": "dft", "energy_above_hull_meV_per_atom": 0, "magnetic_order": "ferromagnetic", "kind_of_order_is_decided_in_this_method": false}, "notes_on_the_results": {"notes": ["The plasma frequency is 3.18 eV in the ab plane and 3.91 along c, with a root mean square of 3.44.", "The resistivity times λ is 27.2 × 10⁻¹⁶ Ω m² in the ab plane and 17.5 along c, with a harmonic mean of 22.9.", "The mean plasma frequency is 2.63 eV for the majority spin and 2.22 eV for the minority spin, which add in squares. In these sums the two spins have 0.32 and 0.38 states per eV and atom, with root-mean-square velocities of 5.25 and 4.13 × 10⁵ m/s. With one relaxation time, the current's spin polarisation is 17%, in favour of the majority spin.", "The remaining notes are on the crystal's structure and ground state.", "The magnetic order is undecided, since no order with opposed spins was tried. DFT often gives a metal weak moments that the real one lacks, so this one's may not be real."]}, "run_times": {"this_property": ["r²SCAN+rVV10 single point with band energies, 9 runs (8 atoms, 484 k-points, spin-polarised): from 14 s (bands at 32 k-points) to 48 s (bands at 425 k-points) on 16 vCPUs, summing to 4.5 min.", "BoltzTraP2, band interpolation and Boltzmann transport, 5 runs (8 atoms): from 11 s (13 bands, 32 irreducible k-points) to 21 s (14 bands, 1,127 irreducible k-points) on 4 vCPUs (Intel Xeon), summing to 67 s.", "Together these used 76 vCPU-minutes."]}}